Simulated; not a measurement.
{"formula": "Hf10Ga6N", "space_group": "P-31m", "property": "optical response and colour of a metal", "method": {"name": "r²SCAN", "program": "dft", "known_error": "In our tests on 21 metals, its reflectance near 633 nm missed the measured one by 4 percentage points in the median, but by 19 to 28 in copper, TiN and AuAl₂, and in an earlier test by 38 in VN."}, "notes": ["The spectrum is that of independent particles, without local fields or spin–orbit coupling. The free electrons' damping isn't calculated, but taken as 0.1 eV. The transitions between bands are smeared by 0.1 eV, and their lifetimes, which would smooth peaks and dips, are left out.", "A reflectance is a flat surface's at normal incidence, and the colour is that of its mirror reflection in daylight. They and ε are means over polarisations. The film is free-standing and has that mean ε, and the sunlight is AM1.5G. The sphere is far smaller than the wavelength, and a value for a range is a mean over photon energy.", "The lowest plasmon is taken as the first energy at which ε₁ rises through zero with an ε₂ under 2, or under 5 if that zero is sharp. The strongest peak of energy loss can lie far higher. Over 8 eV ε₁ often grazes zero, so the plasmon can be many eV wide, and another zero could have counted. Its energy hasn't been tested against measurement."], "values": {"unscreened_plasma_energy_of_free_electrons_eV": 2.55, "least_unscreened_plasma_energy_over_polarisations_eV": 2.13, "polarisation_of_plasmon_and_onset": "along c", "lowest_plasmon_eV": 16.55, "interband_onset_eV": null, "reflectance_percent": {"450 nm": 42, "550 nm": 49, "633 nm": 48, "650 nm": 48}, "permittivity_at_633_nm": {"ε1": 4.6, "ε2": 17}, "interband_ε2": {"0.5 eV": 39, "0.75 eV": 38, "1 eV": 32, "1.25 eV": 23, "1.5 eV": 20, "2 eV": 17, "3 eV": 13, "5 eV": 8.8}, "colour_CIELAB": {"L*": 75, "a*": -2, "b*": 5, "C*": 5}, "sunlight_absorbed_by_an_opaque_piece_percent": 49, "daylight_through_a_10_nm_film_percent": 27, "width_of_hyperbolic_range_eV": 0.0, "absorption_of_a_small_sphere_in_water_um2_per_um3": {"400 to 700 nm": 15, "700 to 1350 nm": 5.9}, "mean_interband_ε2_from_800_to_2500_nm": 30}, "structure": {"cell": {"a": 7.936, "c": 5.665}, "sites": [["Hf", "2c", "1/3", "2/3", 0], ["Hf", "2d", "1/3", "2/3", 0.5], ["Hf", "6k", 0.2346, 0, 0.2397], ["Ga", "6k", 0.3974, 0, 0.7461], ["N", "1a", 0, 0, 0]], "relaxed_in": "r²SCAN", "starting_structure": "a guess, made by putting other elements into another crystal's structure, and relaxing or resizing it with learned potentials"}, "ground_state": {"method": "r²SCAN", "program": "dft", "energy_above_hull_meV_per_atom": 0, "magnetic_order": "none"}, "notes_on_the_results": {"notes": ["The free electrons' plasma energy is 2.55 eV (2.1 across c and 3.2 along c). The plasmon is given for light polarised along c, where the crystal conducts best. That polarisation's ε₁ first rises through zero at 0.81 eV, but with an ε₂ of 32 that is too damped to count as a plasmon. The lowest zero that is sharp, or has little loss, is the plasmon at 16.55 eV.", "Up to 8 eV, the mean ε₂ of the transitions between bands has a local peak of 10 at 6.7 eV. For light polarised along c, the ε₂ of the transitions between bands is already over 1 at 0.3 eV, the lowest energy that is looked at, so no onset is given. A clear window, in which it stays under 1 just above the plasmon, is looked for only where the plasmon lies under 5 eV.", "At 633 nm, depending on the polarisation, it reflects 46% across c and 51% along c, a contrast of 4 points by the unrounded values.", "The absorption of a small sphere of it in water has no strong, clear peak between 0.5 and 5 eV, but rises to 41 μm² per μm³ by 5 eV. The sphere's plasmon needs ε₁ near −3.5 and a small ε₂.", "From 0.42 eV to 0.81 eV, ε₁ is negative for one polarisation and positive for another, and that is the widest of several such stretches. But to count as hyperbolic it has to be larger in size than ε₂ in both, and no such range is 0.05 eV wide. Within that stretch it comes nearest at 0.59 eV, where ε is 16 + 45i across c and −19 + 35i along c."]}, "run_times": {"this_property": ["r²SCAN single point with independent-particle optics (17 atoms, 288 k-points, 316 bands, k·p interpolation between the k-points): 97 s on 16 vCPUs (AMD EPYC)."]}}